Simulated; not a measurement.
{"formula": "PaCoAu", "space_group": "Cmcm", "property": "plasma frequency and Fermi velocity", "method": {"name": "r²SCAN", "program": "The DFT code and BoltzTraP2 26.3.1", "known_error": "In our tests on 28 metals, its plasma frequencies missed the measured ones by 13% in the median and were mostly too high, most of all in the magnets Fe and FeSn, at 1.7 and 2.6 times the measured."}, "notes": ["BoltzTraP2 interpolated the bands from 837 irreducible k-points. The sums over the Fermi surface are at 300 K, without spin–orbit coupling. The plasma frequency is Drude's, unscreened. All electrons are taken to have one mean free path λ, which isn't calculated. Correlations that make electrons heavier are left out.", "In reality an actinide's 5f bands are much changed by spin–orbit coupling and by correlation, which are left out, so these figures are only a rough guide wherever those bands reach the Fermi level.", "The remaining notes are on the crystal's structure and ground state.", "Few compounds of Pa have been made, so a missing competing phase is likelier than usual.", "r²SCAN puts the magnetic metals Cr, Fe and Co too low in energy beside many of their compounds, so one that has been made can seem unstable, most of all where that element is among its competing phases.", "DFT can miss strong correlation in the 5f bands of protactinium, so the real states at the Fermi level may be quite different."], "values": {"plasma_frequency_eV": 4.04, "rms_fermi_velocity_1e5_m_per_s": 4.0, "resistivity_times_mean_free_path_1e-16_ohm_m2": 12.7, "lowest_plasma_frequency_eV": 1.9, "highest_plasma_frequency_eV": 5.04, "resistivity_times_mean_free_path_along_best_axis_1e-16_ohm_m2": 8.31, "resistivity_times_mean_free_path_along_worst_axis_1e-16_ohm_m2": 53.3}, "structure": {"cell": {"a": 3.515, "b": 16.831, "c": 3.683}, "sites": [["Pa", "4c", 0, 0.0952, 0.25], ["Co", "4c", 0, 0.4456, 0.25], ["Au", "4c", 0, 0.2895, 0.25]], "relaxed_in": "r²SCAN", "starting_structure": "a calculated one from the Alexandria database"}, "ground_state": {"method": "r²SCAN", "program": "dft", "energy_above_hull_meV_per_atom": 32, "magnetic_order": "none"}, "notes_on_the_results": {"notes": ["The plasma frequency is 5.04 eV along c, 4.48 along a and 1.90 along b, with a root mean square of 4.04. On their own k-mesh, these sums have 0.71 states per eV and atom at the Fermi level.", "The resistivity times λ is 8.31 × 10⁻¹⁶ Ω m² along c, 10.3 along a and 53.3 along b, with a harmonic mean of 12.7."]}, "run_times": {"this_property": ["r²SCAN single point with band energies (6 atoms, 432 k-points, bands at 135 k-points): 10 s on 4 vCPUs (AMD EPYC).", "r²SCAN single point with band energies, 4 runs (6 atoms, 432 k-points): from 12 s to 41 s (both of those: bands at 320 k-points) on 16 vCPUs (Intel Xeon), summing to 1.8 min.", "BoltzTraP2, band interpolation and Boltzmann transport, 3 runs (6 atoms, 5 bands): from 3 s (135 irreducible k-points) to 5 s (837 irreducible k-points) on 4 vCPUs (AMD EPYC), summing to 11 s.", "Together these used 30 vCPU-minutes."]}}